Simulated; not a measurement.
{"formula": "CsRuSe2", "space_group": "C2/c", "property": "orbital make-up of the electronic states", "method": {"name": "r²SCAN+rVV10, with Löwdin's projections of the states", "program": "our DFT code", "known_error": "In our tests on 61 crystals, our DFT code and VASP agreed within 0.05 eV on a centre and 1 point on a share nine times in ten, but another choice of orbitals often changes a share by 10 to 60% of itself, and typically moves a centre by 0.1 eV, or by 0.3 for an early metal's d and 0.7 for a metal's p."}, "notes": ["Our DFT code projects the states on free atoms' orbitals, made orthogonal by Löwdin's method, and our own script averages over energy, so counts and shares are approximate.", "A shell's centre is the mean energy of the middle 80% of its filled states, over all its element's atoms, and its marks are the means around their 10% and 90% points. Its count includes its share of the bonds, so a formally empty shell has one too.", "Energies are from the valence-band top, and states are counted down to −12 eV, or −17 for Cs 5p and Se 4p. A shell may have gaps between its marks, so its centre is a mean and needn't be a level. Weight in a distant band can pull a mark far out, and the centre too.", "The shares of the highest filled and the lowest empty state are means over any states that are degenerate with them. Those within 0.3 eV can differ, since a flatter band nearby can outweigh that state.", "The rest of the states lies in shells that aren't named, such as most elements' outer s, or in no orbital, as between the atoms. Most metals' empty p shells aren't projected on, so their neighbours' counts and shares take in part of that weight.", "The empty d shell of Cs isn't projected on, so the other atoms' shares take in part of that weight.", "These states are calculated without spin–orbit coupling, which would split Cs 5p and Se 4p.", "The remaining notes are on the crystal's structure and ground state.", "r²SCAN+rVV10 can choose the wrong magnetic order, or give one to a crystal that really has none."], "caution": "The crystal's structure or ground state is in some doubt; see the notes after the results.", "structure": {"cell": {"a": 7.798, "b": 12.143, "c": 5.62, "beta": 111.24}, "sites": [["Cs", "4e", 0, 0.1383, 0.25], ["Ru", "4e", 0, 0.4996, 0.25], ["Se", "8f", 0.189, 0.3886, 0.0942]], "relaxed_in": "r²SCAN+rVV10", "starting_structure": "a calculated one, made by putting other elements into a structure from the Materials Project or the Crystallography Open Database and relaxing it with the learned potential PET-OMat"}, "values": {"filled_shells": {"Cs 5p": {"electrons_per_atom": 6.0, "centre_eV": -8.94, "lower_mark_eV": -9.1, "upper_mark_eV": -8.6}, "Ru 4d": {"electrons_per_atom": 7.0, "centre_eV": -3.03, "lower_mark_eV": -4.9, "upper_mark_eV": -0.5}, "Se 4p": {"electrons_per_atom": 4.5, "centre_eV": -3.34, "lower_mark_eV": -4.9, "upper_mark_eV": -0.7}}, "shares_within_0.3_eV_of_the_valence_band_top_percent": {"Se 4p": 51, "Ru 4d": 45, "the rest": 4}, "shares_within_0.3_eV_of_the_conduction_band_bottom_percent": {"Ru 4d": 58, "Se 4p": 35, "the rest": 7}, "shares_of_the_highest_filled_state_percent": {"Se 4p": 62, "Ru 4d": 34, "the rest": 3}, "shares_of_the_lowest_empty_state_percent": {"Ru 4d": 58, "Se 4p": 28, "the rest": 13}}, "ground_state": {"method": "r²SCAN+rVV10", "program": "our DFT code", "energy_above_hull_meV_per_atom": 96, "magnetic_order": "antiferromagnetic"}, "notes_on_the_results": {"notes": ["The highest energy at which Cs 5p holds most of the states is −8.69 eV, and the next band begins 2.85 eV above that.", "The remaining notes are on the crystal's structure and ground state.", "Calculated moments can open a gap as narrow as this crystal's in one that is really a metal, as r²SCAN's do in TaSe₂, though a real gap may also be wider.", "The ground state leaves out spin–orbit coupling, which is strong on Ru, and can change or remove the moments, and with them the order and any gap."]}, "run_times": {"this_property": ["Our DFT code, r²SCAN+rVV10 single point with density of states (8 atoms, 150 k-points, 891-point k-mesh for the density of states, spin-polarised): 3.3 min on 16 vCPUs (Intel Xeon)."]}}